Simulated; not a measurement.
{"formula": "Ca(HSeO4)2·H2O", "space_group": "P2_1/c", "property": "band gap", "method": {"name": "HSE06, without phonons or spin–orbit coupling, but for the values that name the coupling", "program": "dft", "known_error": "In our tests on crystals other than halides to which it gave 4 to 6 eV, HSE06 missed 14 measured band gaps by 0.4 eV on average, nearly always too narrow, and 28 edges of absorption by as much, either way."}, "structure": {"cell": {"a": 5.743, "b": 14.903, "c": 8.072, "beta": 92}, "sites": [["Ca", "4e", 0.2221, 0.1038, 0.0766], ["H", "4e", 0.1471, 0.2003, 0.5001], ["H", "4e", 0.1627, 0.205, 0.6919], ["H", "4e", 0.2586, 0.5086, 0.9639], ["H", "4e", 0.4861, 0.7043, 0.9083], ["Se", "4e", 0.239, 0.5765, 0.2193], ["Se", "4e", 0.2787, 0.6324, 0.7089], ["O", "4e", 0.0041, 0.6358, 0.1824], ["O", "4e", 0.0235, 0.665, 0.6385], ["O", "4e", 0.2041, 0.5259, 0.3972], ["O", "4e", 0.2462, 0.0119, 0.5818], ["O", "4e", 0.2348, 0.2281, 0.5925], ["O", "4e", 0.2743, 0.5258, 0.7596], ["O", "4e", 0.3146, 0.6887, 0.8929], ["O", "4e", 0.4783, 0.6338, 0.2164], ["O", "4e", 0.4962, 0.6589, 0.5971]], "relaxed_in": "r²SCAN+rVV10", "starting_structure": "a calculated one from the Materials Project"}, "values": {"band_gap_eV": 5.83, "gap_type": "direct", "valence_top_at": "Γ", "conduction_bottom_at": "Γ", "least_direct_gap_eV": 5.83, "band_gap_with_spin_orbit_eV": 5.84}, "ground_state": {"method": "r²SCAN+rVV10", "program": "dft", "energy_above_hull_meV_per_atom": 1, "band_gap_eV": 4.44, "magnetic_order": "none"}, "notes_on_the_results": {"notes": ["The gap with spin–orbit coupling is HSE06's, plus the 0.01 eV that the coupling adds to the gap in r²SCAN on this structure."]}, "run_times": {"this_property": ["HSE06 single point with band energies (64 atoms, 8 k-points, bands at 4 k-points): 41 s on 32 vCPUs (Intel Xeon).", "r²SCAN single point, 2 runs (64 atoms): 23 s (18 k-points) and 37 s (60 k-points) on 16 vCPUs (Intel Xeon).", "r²SCAN single point with band energies, 2 runs (64 atoms, 18 k-points): 7 s (bands at 5 k-points) and 24 s (bands at 46 k-points) on 16 vCPUs (AMD EPYC).", "r²SCAN+SOC single point with band energies (64 atoms, 18 k-points, with a search for the band edges over many further k-points): 51 s on 16 vCPUs (AMD EPYC).", "Together these used 60 vCPU-minutes.", "Of these, the runs added for a study of the band edges with spin–orbit coupling (methods run: r²SCAN, r²SCAN+SOC) used 38 vCPU-minutes.", "A calculation may also rest on runs that weren't added for it."]}}